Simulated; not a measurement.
{"formula": "SrCaN", "space_group": "R3m", "property": "optical response and colour of a metal", "method": {"name": "r²SCAN+rVV10", "program": "dft", "known_error": "In our tests on 21 metals, its reflectance near 633 nm missed the measured one by 4 percentage points in the median, but by 19 to 28 in copper, TiN and AuAl₂, and in an earlier test by 38 in VN."}, "notes": ["The spectrum is that of independent particles, without local fields or spin–orbit coupling. The free electrons' damping isn't calculated, but taken as 0.1 eV. The transitions between bands are smeared by 0.1 eV, and their lifetimes, which would smooth peaks and dips, are left out.", "A reflectance is a flat surface's at normal incidence, and the colour is that of its mirror reflection in daylight. They and ε are means over polarisations. The film is free-standing and has that mean ε, and the sunlight is AM1.5G. The sphere is far smaller than the wavelength, and a value for a range is a mean over photon energy.", "Local fields would change ε most for light polarised perpendicular to its layers.", "The lowest plasmon is taken as the first energy at which ε₁ rises through zero with an ε₂ under 2, or under 5 if that zero is sharp. The strongest peak of energy loss can lie far higher."], "structure": {"cell": {"a": 3.695, "c": 20.044}, "sites": [["Sr", "3a", 0, 0, 0], ["Ca", "3a", 0, 0, 0.4637], ["N", "3a", 0, 0, 0.737]], "relaxed_in": "r²SCAN+rVV10", "starting_structure": "a calculated one, made by putting other elements into a structure from the Materials Project or the Crystallography Open Database and relaxing it with the learned potential PET-OMat"}, "values": {"unscreened_plasma_energy_of_free_electrons_eV": 2.72, "least_unscreened_plasma_energy_over_polarisations_eV": 0.94, "polarisation_of_plasmon_and_onset": "across c", "lowest_plasmon_eV": 1.36, "interband_onset_eV": 1.72, "width_of_clear_window_above_plasmon_eV": 0.36, "reflectance_percent": {"450 nm": 24, "550 nm": 21, "633 nm": 21, "650 nm": 20}, "permittivity_at_633_nm": {"ε1": 6.3, "ε2": 3.1}, "interband_ε2": {"0.5 eV": 0.0, "0.75 eV": 0.0, "1 eV": 0.0, "1.25 eV": 0.0, "1.5 eV": 0.15, "2 eV": 3.3, "3 eV": 5.8, "5 eV": 3.5}, "colour_CIELAB": {"L*": 53, "a*": 3, "b*": -5, "C*": 6}, "sunlight_absorbed_by_an_opaque_piece_percent": 68, "daylight_through_a_10_nm_film_percent": 64, "width_of_hyperbolic_range_eV": 0.92, "absorption_of_a_small_sphere_in_water_um2_per_um3": {"400 to 700 nm": 11, "700 to 1350 nm": 16}, "mean_interband_ε2_from_800_to_2500_nm": 0.02}, "ground_state": {"method": "r²SCAN+rVV10", "program": "dft", "energy_above_hull_meV_per_atom": 19, "magnetic_order": "none"}, "notes_on_the_results": {"notes": ["The free electrons' plasma energy is 2.72 eV (3.3 across c and 0.9 along c). The plasmon is given for light polarised across c, where the crystal conducts best. With the transitions between bands, the lowest plasmon lies at 1.36 eV, where that polarisation's ε₁ rises through zero and ε₂, with the free electrons' part, is 0.43. By axis, the lowest plasmons are: 1.36 eV across c and 0.35 eV along c.", "Up to 8 eV, the mean ε₂ of the transitions between bands has local peaks of 5.8 at 3.0 eV and 3.3 at 7.0 eV. For light polarised across c, the ε₂ of the transitions between bands first reaches 1 at 1.72 eV. It stays under 1 from the plasmon up to 1.72 eV, which is a clear window of 0.36 eV.", "At 633 nm, by axis, ε is 3.8 + 2.6i across c and 11 + 4.2i along c. Depending on the polarisation, it reflects 15% across c and 31% along c, a contrast of 16 points.", "Between 0.5 and 5 eV, a small sphere of it in water absorbs with its most prominent peak at 1.10 eV, where its cross-section for each volume is 96 μm² per μm³ and ε is −3.4 + 0.79i for the polarisation that absorbs most. The sphere's plasmon needs ε₁ near −3.5 and a small ε₂.", "From 0.39 eV to 1.31 eV the crystal is hyperbolic: ε₁ is negative for one polarisation and positive for another, and in both larger in size than ε₂. The loss matters least at 0.82 eV, where ε is −11 + 1.9i across c and 5.9 + 0.16i along c. Its lower end is set by the positive ε₁, and just beyond it ε is 1.1 + 1.5i along c. Its upper end is set by the negative ε₁, and just beyond it ε is −0.40 + 0.46i across c.", "The remaining notes are on the crystal's structure and ground state.", "Another structure of this formula, one from Alexandria in space group C2/m, lies 14 meV per atom below the crystal."]}, "run_times": {"this_property": ["r²SCAN+rVV10 single point with independent-particle optics (3 atoms, 864 k-points, 46 bands, k·p interpolation between the k-points): 40 s on 4 vCPUs (Intel Xeon)."]}}